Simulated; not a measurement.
{"formula": "In3GaO6", "space_group": "R-3", "property": "point defect", "of": {"defect": "interstitial In"}, "method": {"name": "r²SCAN supercell at one k-point, searched from several starting structures in PBEsol, relaxed in VASP, given its energies by single points in our DFT code, corrected for its size, and set against HSE06's band edges", "program": "VASP 6.6.1 for the supercells' structures, with our DFT code for their energies, our DFT code for the band edges and the permittivity, and pydefect 0.10.1 for the correction", "known_error": "This sort of defect wasn't checked systematically, but donors' levels deeper than 0.1 eV were 0.4 eV from measured ones on average, and anion vacancies' 0.6 eV; formation energies were 0.5 eV off for Schottky and Frenkel pairs, nearly all in halides, and a like calculation of neutral oxygen vacancies was 0.8 eV off. All those tests but the oxygen vacancies' had VASP's energies for the supercells, and not our DFT code's. The cells weren't relaxed again in our DFT code, which would usually change the energies only slightly."}, "notes": ["Charges from +3 to +1 were calculated, in a supercell of 80 atoms whose images lie 10.6 Å apart. There, at one mean-value k-point, away from Γ, VASP relaxed 16 defect structures with PBEsol, and then, with r²SCAN, the best at each charge that the defect held. A relaxation stops, often at its first step in the second functional, once it is predicted to gain under 4 meV more in the first or 8 meV in the second, and that gain is counted. One that runs out of steps may have up to 50 meV left. The size correction (after Kumagai and Oba) uses a static permittivity of 10.4 to 11.8 by axis.", "The remaining notes are on the crystal's structure and ground state.", "The gap of an oxide of Zn, Cd, In or tetravalent Sn in r²SCAN is often half the real one."], "caution": "Some of these results are doubtful; see the notes after them.", "structure": {"cell": {"a": 8.94, "c": 10.578}, "sites": [["In", "18f", 0.0426, 0.2667, 0.2067], ["Ga", "3a", 0, 0, 0], ["Ga", "3b", 0, 0, 0.5], ["O", "18f", 0.0241, 0.2036, 0.4026], ["O", "18f", 0.0268, 0.185, 0.883]], "relaxed_in": "r²SCAN", "starting_structure": "a calculated one from the Alexandria database"}, "values": {"host_band_gap_eV": 3.0, "stable_charges": [3, 2, 1, 0], "further_charges_may_be_stable": true, "transition_levels": [{"charges": "+3/+2", "above_valence_band_eV": 2.79, "below_conduction_band_eV": 0.21, "kind": "shallow donor"}, {"charges": "+2/+1", "above_valence_band_eV": 2.9, "below_conduction_band_eV": 0.09, "kind": "shallow donor"}, {"charges": "+1/0", "above_valence_band_eV": 2.97, "below_conduction_band_eV": 0.02, "kind": "shallow donor"}], "formation_energy_with_fermi_level_at_valence_band_top_eV": {"+3": -5.0, "+2": -2.22, "+1": 0.69, "0": 3.66}, "formation_energy_with_fermi_level_in_mid_gap_eV": -0.51, "growth_for_these_energies": {"favours_the_defect": "most", "chemical_potentials_from_elements_at_0_K_eV": {"In": -0.03}, "in_equilibrium_with": ["the phases into which the crystal would decompose, in its place", "solid InGaO₃ from the Materials Project", "solid InO from Alexandria"]}, "opposite_growth": {"chemical_potentials_from_elements_at_0_K_eV": {"In": -2.98}, "in_equilibrium_with": ["the phases into which the crystal would decompose, in its place", "O₂ gas at 1000 K and 1 bar", "solid InGaO₃ from the Materials Project"], "adds_to_formation_energy_eV": 2.95}}, "ground_state": {"method": "r²SCAN", "program": "our DFT code", "energy_above_hull_meV_per_atom": 20, "magnetic_order": "none"}, "notes_on_the_results": {"notes": ["Aligned by the mean electrostatic potential, HSE06's valence-band top lies 0.74 eV below r²SCAN's, and its conduction-band bottom 0.22 eV above r²SCAN's, whose gap is 2.03 eV with the supercell's settings. Unless it is said below, a deep level stays put while those edges move, so its depth changes by that edge's shift.", "The formation energies and levels are from single points in our DFT code with r²SCAN, at the same k-point, on the structures that VASP relaxed: the perfect cell's and the defect's at charges of +3 and +1. The elements' energies are our DFT code's too, as the chemical potentials are. The structures, the spins, the orbitals that decide which states count and the band masses are VASP's. So are r²SCAN's own gap and band edges above. Any other structure's energy is VASP's, plus the two codes' difference at the nearest of those charges.", "The level (+3/+2) is shallow: no deeper state of its electron was found by a search that began in PBEsol, and a hydrogen-like model with a calculated band mass of 0.22 free-electron masses binds it by roughly 0.21 eV. The level (+2/+1) is shallow: no deeper state of its electron was found by a search that began in PBEsol, and a hydrogen-like model with a calculated band mass of 0.22 free-electron masses binds it by roughly 0.092 eV. The level (+1/0) is shallow: no supercell had that charge, and a hydrogen-like model with a calculated band mass of 0.22 free-electron masses binds it by roughly 0.023 eV.", "At a charge of +3, it has 6 O at 2.10 to 2.18 Å, and one Ga atom has moved 3.1 Å away from it.", "These energies put the crystal 20 meV per atom above its competing phases of other formulas, which is within the functional's error, so it is taken as level with them, which narrows the chemical potentials' range or fixes them. From its element at 0 K, whatever else that would form, it costs 0.03 eV less.", "No run was made at a charge of 0, so a deeper state there isn't ruled out. No run was made at a negative charge, since the search stops where PBEsol shows no level of the defect's own for more electrons, so such a state isn't ruled out. At charges of +3 and +1, six of the structures began with this In exchanged with a nearby Ga. Low-lying results were relaxed at neighbouring charges too. The promising ones were relaxed with r²SCAN too, and were to count only where they lay over 0.05 eV below the best other structure. In VASP's runs with r²SCAN, those led to a lower structure than the rest of the search did, by 0.48 eV at +3. At +3 this In has taken the place of one Ga, and lies 0.11 Å from that site. So the defect is there really In on Ga's site, with an interstitial Ga 2.96 Å away. At +3 that Ga has 6 O at 1.96 to 2.05 Å. No barrier between the forms was calculated, so a higher one may persist, with other levels. With a shallow or a trapped carrier, the defect keeps the form that it has at the charge which binds that carrier. The distortions that might trap a carrier at +3 were sought only on the In and the atoms nearest it, which needn't include the displaced Ga. Once this In has the site of one Ga, and that atom lies about 3.4 Å away or more, the two are taken as separate defects, and aren't counted here. Those may together cost less.", "Where this defect's charge is +3, an atom has left its site, or a carrier lies some way off, so the defect has no clear centre. The size correction's point charge is then put at whichever of several places, among the defect's parts, makes the correction largest. One point charge describes so extended a defect only roughly, so that energy and its levels are less sure.", "These further numbers aren't settled. A state at a charge of +2 isn't counted, since some of the charge is in a band. If it is counted, then by r²SCAN's own states, at +3, +2 and +1, (+3/+2) lies 0.41 eV inside the conduction band. A carrier in a wide orbital is counted from its band edge there, and moves with it from r²SCAN to HSE06. The energy of so spread an electron depends on the cell. At its one k-point, the perfect crystal's lowest empty level lies 0.90 eV above the conduction-band bottom.", "O₂ is taken as no richer than at 1000 K and 1 bar, and all else is at 0 K. With the Fermi level less than 1.67 eV above the valence-band top its energy is below zero, so it would form until it had pushed the Fermi level back.", "The size correction reaches 2.3 eV, so the energy at a charge of +3 is less sure. Only its likeliest places were calculated, so a lower one may have been missed. Only the nearest neighbours are listed, so longer bonds may be left out. HSE06 often makes so wide a gap too narrow, by a few tenths of an eV or, in the widest, by over 2 eV, so levels may lie further from one edge or both than is given, and one just inside the true gap may be missed. The edges' error also passes into the formation energies of charged states, and of those with a shallow or localised carrier.", "Not all of r²SCAN's own states have the same form of the defect, so a level that is quoted between two of those can include the energy of a change of form."]}, "run_times": {"this_property": ["Our DFT code, r²SCAN single point, 4 runs: from 14 s (20 atoms, 54 k-points) to 35 s (81 atoms, 1 k-point, charged cell) on 4 vCPUs (Intel Xeon), summing to 98 s.", "Our DFT code, HSE06 single point with band energies (20 atoms, 54 k-points, bands at 2 k-points): 84 s on 16 vCPUs (AMD EPYC).", "Our DFT code, r²SCAN single point with band energies (20 atoms, 81 k-points, bands at 4 k-points): 14 s on 4 vCPUs (AMD EPYC).", "Our DFT code, r²SCAN DFPT Γ-point phonons, permittivity and Born charges with their ground state (20 atoms, 54 k-points, further k-points of its own for the field's response): 79 s on 16 vCPUs (AMD EPYC).", "pydefect, finite-size charge corrections, 20 runs: 2 to 4 s each on 4 vCPUs, summing to 51 s.", "Its runs, timed or not, include those on the perfect crystal, and any on an element, but not those behind its hull of competing phases."]}}